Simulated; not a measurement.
{"material": "NiSi₂ on CdZnTe₂(001)", "family": "semiconductors under one contact", "design": {"semiconductor": "CdZnTe2", "face": "(001)", "contact": "NiSi2"}, "name": "NiSi₂ on CdZnTe₂(001)", "semiconductor": "CdZnTe2", "semiconductor_face": "(001)", "contact": "NiSi2", "contact_structure": "fluorite type", "contact_space_group": "Fm-3m", "spin": "none, so any magnetic order is left out", "terminating_element": null, "segregated_element": null, "method": "Periodic cells of alternating semiconductor and contact, each with two interfaces and its own orientation of the contact, which takes the strain. The learned potential PET-MAD chose each cell's endings and arrangement. Our DFT code then relaxed all but the semiconductor's middle in r²SCAN (PAW, 480 eV). A barrier joins r²SCAN's Fermi level to the bulk's HSE06 band edges through the electrostatic potential in that middle, with spin–orbit coupling in the valence edge. It and the interface energy are means of the cell's two interfaces. The interface energy is against the bulk semiconductor and the strained contact, whose strain energy is the learned potential's, at the chemical potentials given, which are in the middle of any range that is left free, and against the pure element for any added atoms. That with no reservoir has each cell at the potentials that favour it least, of those that the two crystals allow with the difference between the two mixed elements held as given. A relaxation has settled once its forces are under 0.12 eV/Å and the next step promises under 0.03 eV, or once they are under 0.35 eV/Å and two steps have gained under 0.03 eV.", "check_against_measurements": {"summary": "The calculated electron barriers were compared with 84 published values, for cleanly laid metals and a few silicides on 16 semiconductors, and their difference between two semiconductors under one contact was 0.42 eV off (root mean square), or 0.38 eV without two partly finished cases. Diamond, SiC, GaN and ZnO were then set aside, as their barriers had been 0.6 to 1.2 eV off in separate checks of changing the contact, and on the other eleven it was 0.30 eV off, against 0.58 eV for predicting none, with barriers that were 0.16 eV too low on average, and nearly 0.4 eV on ZnS, ZnTe and CdTe. The difference between two contacts on one III–V crystal was worse than predicting none, and so was that between two nitrides or other such compounds on Si or Ge. On Ge, counting a later comparison, six of the seven contacts that were calculated under 0.35 eV measure 0.49 to 0.60. The ordered alloys, InAs, GaSb, AlSb, AlP, BP, BAs, BeTe, CdSe, the polar faces of CdS, compound contacts on any of these but Si and Ge, hole barriers, interface energies and the effect of changing the face are unchecked.", "properties": {"electron barrier": {"bar": "missed, with an error in a change of 0.42 eV, against a bar of 0.40 and 1.50 for predicting no change, once two partly finished cases are counted", "least_change_taken_as_resolved": "0.45 eV"}}, "failed": {"a barrier's change between two contacts on one III–V crystal": "an error in a change of 0.22 eV, against a bar of 0.40 and 0.17 for predicting no change", "a barrier's change between two nitrides or other such compounds on Si or Ge": "an error in a change of 0.36 eV, against a bar of 0.40 and 0.26 for predicting no change"}}, "notes": ["every interface is clean and at 0 K; the search lets the outer 3 to 4 Å of each crystal mix, which for a reactive metal can take up most or all of the contact, as that may be only 11 Å thick", "the search is short and can miss the lowest arrangement, and the barriers have no image lowering or band bending", "the k-mesh is shifted to leave out the zone's centre, so states at a band's very edge aren't sampled; a negative barrier means that the Fermi level lies in the band, and its size is rough", "VASP supplied the band edges' small steps from the k-mesh to the true extrema, and the spin–orbit shift", "the two mixed elements' chemical potentials differ as the energies of formation of CdTe and ZnTe do, or as nearly as the contact allows", "CdZnTe₂ is an ordered crystal, which stands for the alloy with equal parts", "a parent compound's calculated gap is 0.2 to 0.4 eV too narrow, so this crystal's is probably narrower than the real alloy's"], "caution": "Some of these results are doubtful; see the notes after them.", "electron_barrier_eV": 0.68, "hole_barrier_eV": 0.79, "hse06_band_gap_eV": 1.48, "interface_energy_J_per_m2": 0.95, "interface_energy_with_no_reservoir_J_per_m2": 1.29, "values_are": "means over the cells", "cells_without_a_result": 0, "barrier_standard_error_eV": 0.1, "barrier_standard_error_is": "from the 0.14 eV by which such a contact's cells usually scatter", "chemical_potentials_against_the_elements_eV": {"Cd": -0.56, "Zn": -0.56, "Te": -0.56, "Ni": -0.53, "Si": -0.26}, "cells": [{"contact_face": "(111)", "contact_strains_percent": [-0.4, -4.2], "area_angstrom2": 59.9, "formula": "Cd15Ni21Si39Te27Zn14", "electron_barrier_eV": 0.65, "hole_barrier_eV": 0.82, "interface_energy_J_per_m2": 1.06, "rough_electron_barriers_at_the_semiconductors_upper_and_lower_faces_from_the_field_in_its_middle_eV": [0.72, 0.58], "k_mesh": [4, 4, 1], "largest_force_eV_per_angstrom": 0.061, "relaxation_settled": true, "thickest_mixed_layer_angstrom": 0.5, "contact_atoms": 60, "contact_atoms_over_3.6_angstrom_from_the_semiconductors": 39, "structure_from_the_learned_potential": {"lattice_angstrom": [[4.468, 4.468, 0.0], [-8.936, 4.468, 0.0], [-4.704, 0.502, 43.002]], "species": ["Si", "Si", "Si", "Si", "Si", "Si", "Si", "Si", "Si", "Si", "Ni", "Ni", "Ni", "Ni", "Ni", "Si", "Si", "Si", "Si", "Si", "Zn", "Zn", "Te", "Te", "Te", "Cd", "Cd", "Cd", "Te", "Te", "Te", "Zn", "Zn", "Zn", "Te", "Te", "Te", "Cd", "Cd", "Cd", "Te", "Te", "Te", "Zn", "Zn", "Zn", "Te", "Te", "Te", "Cd", "Cd", "Cd", "Te", "Te", "Te", "Zn", "Zn", "Zn", "Te", "Te", "Te", "Cd", "Cd", "Cd", "Te", "Te", "Te", "Zn", "Zn", "Zn", "Te", "Te", "Te", "Cd", "Cd", "Ni", "Cd", "Si", "Si", "Si", "Si", "Ni", "Ni", "Ni", "Ni", "Ni", "Si", "Si", "Si", "Si", "Si", "Si", "Si", "Si", "Si", "Si", "Ni", "Ni", "Ni", "Ni", "Ni", "Si", "Si", "Si", "Si", "Si", "Si", "Si", "Si", "Si", "Si", "Ni", "Ni", "Ni", "Ni", "Ni"], "cartesian_positions_angstrom": [[-6.528, 6.035, -18.818], [-2.942, 6.923, -18.798], [-1.155, 0.685, -18.788], [-0.268, 4.26, -18.779], [-3.847, 3.37, -18.783], [-4.467, 5.43, -17.259], [-8.029, 4.503, -17.251], [-0.864, 6.31, -17.245], [1.809, 3.646, -17.221], [-1.775, 2.744, -17.211], [-6.534, 6.035, -16.553], [-2.92, 6.904, -16.513], [-1.15, 0.692, -16.487], [-0.284, 4.254, -16.481], [-3.876, 3.382, -16.479], [-5.004, 7.473, -15.685], [1.219, 5.809, -15.666], [-2.39, 4.864, -15.627], [-5.947, 3.99, -15.626], [0.381, 2.183, -15.564], [0.111, 4.152, -14.018], [-0.324, 0.28, -14.006], [-6.804, 4.458, -12.955], [-2.243, 4.491, -12.861], [2.131, 4.461, -12.404], [-2.206, 6.754, -11.158], [-6.623, 6.513, -10.98], [-2.278, 2.377, -10.92], [-4.388, 6.676, -9.314], [0.023, 2.225, -9.297], [-0.071, 6.736, -9.285], [-4.465, 4.478, -7.814], [-0.006, -0.014, -7.838], [0.006, 4.47, -7.836], [-6.702, 4.468, -6.376], [2.234, 4.468, -6.376], [-2.234, 4.468, -6.376], [-2.234, 6.702, -4.653], [-6.702, 6.702, -4.653], [-2.234, 2.234, -4.653], [-4.468, 2.234, -2.929], [-4.468, 6.702, -2.929], [0.0, 2.234, -2.929], [-4.468, 4.468, -1.464], [0.0, 0.0, -1.464], [0.0, 4.468, -1.464], [-6.702, 4.468, 0.0], [2.234, 4.468, 0.0], [-2.234, 4.468, 0.0], [-2.234, 6.702, 1.724], [-6.702, 6.702, 1.724], [-2.234, 2.234, 1.724], [-4.468, 2.234, 3.447], [-4.468, 6.702, 3.447], [0.0, 2.234, 3.447], [-4.468, 4.468, 4.912], [0.0, 0.0, 4.912], [0.0, 4.468, 4.912], [-6.702, 4.468, 6.376], [2.234, 4.468, 6.376], [-2.234, 4.468, 6.376], [-2.246, 6.701, 8.093], [-6.682, 6.702, 8.093], [-2.214, 2.236, 8.104], [-4.48, 2.307, 9.801], [0.03, 2.161, 9.817], [-4.469, 6.647, 9.846], [0.006, 4.479, 11.122], [-4.418, 8.839, 11.332], [-4.578, 4.473, 11.409], [2.195, 4.499, 12.628], [-2.172, 4.507, 12.636], [-6.766, 4.47, 12.955], [-2.057, 2.207, 14.382], [1.582, 2.441, 14.401], [-1.44, 4.981, 14.915], [-2.072, 7.576, 15.492], [0.476, 5.054, 16.199], [-0.214, 1.372, 16.259], [-3.002, 4.192, 16.316], [-5.542, 6.755, 16.35], [-2.343, 2.023, 17.058], [1.235, 2.98, 17.105], [-5.037, 4.677, 17.172], [-4.11, 8.295, 17.178], [-1.482, 5.628, 17.242], [2.76, 4.437, 17.844], [-0.835, 3.531, 17.849], [-7.082, 5.348, 17.861], [-4.392, 2.634, 17.88], [-3.539, 6.231, 17.914], [-2.352, 2.027, 19.379], [1.237, 2.921, 19.399], [-5.016, 4.699, 19.426], [-4.105, 8.287, 19.43], [-1.45, 5.625, 19.455], [-4.394, 2.641, 20.287], [-0.842, 3.524, 20.229], [-7.082, 5.334, 20.26], [-3.523, 6.218, 20.296], [2.738, 4.433, 20.227], [-0.218, 1.465, 21.04], [-5.582, 6.839, 21.054], [-2.898, 4.152, 21.063], [0.672, 5.031, 21.041], [-6.472, 3.26, 21.06], [-4.404, 2.635, 22.597], [-0.841, 3.527, 22.568], [-7.086, 5.323, 22.583], [-3.511, 6.215, 22.601], [2.74, 4.424, 22.568], [-2.007, 7.726, 23.4], [-2.901, 4.15, 23.401], [-0.224, 1.463, 23.361], [-5.579, 6.829, 23.38], [0.666, 5.022, 23.371]]}, "structure_relaxed_in_r2scan": {"lattice_angstrom": [[4.468, 4.468, 0.0], [-8.936, 4.468, 0.0], [-4.694, 0.529, 43.023]], "species": ["Si", "Si", "Si", "Si", "Si", "Si", "Si", "Si", "Si", "Si", "Ni", "Ni", "Ni", "Ni", "Ni", "Si", "Si", "Si", "Si", "Si", "Zn", "Zn", "Te", "Te", "Te", "Cd", "Cd", "Cd", "Te", "Te", "Te", "Zn", "Zn", "Zn", "Te", "Te", "Te", "Cd", "Cd", "Cd", "Te", "Te", "Te", "Zn", "Zn", "Zn", "Te", "Te", "Te", "Cd", "Cd", "Cd", "Te", "Te", "Te", "Zn", "Zn", "Zn", "Te", "Te", "Te", "Cd", "Cd", "Cd", "Te", "Te", "Te", "Zn", "Zn", "Zn", "Te", "Te", "Te", "Cd", "Cd", "Ni", "Cd", "Si", "Si", "Si", "Si", "Ni", "Ni", "Ni", "Ni", "Ni", "Si", "Si", "Si", "Si", "Si", "Si", "Si", "Si", "Si", "Si", "Ni", "Ni", "Ni", "Ni", "Ni", "Si", "Si", "Si", "Si", "Si", "Si", "Si", "Si", "Si", "Si", "Ni", "Ni", "Ni", "Ni", "Ni"], "cartesian_positions_angstrom": [[-6.53, 6.028, -18.795], [-2.937, 6.913, -18.764], [-1.155, 0.682, -18.754], [-0.26, 4.264, -18.746], [-3.847, 3.375, -18.76], [-4.46, 5.438, -17.274], [-8.017, 4.506, -17.254], [-0.86, 6.322, -17.259], [1.822, 3.648, -17.222], [-1.761, 2.749, -17.209], [-6.526, 6.044, -16.551], [-2.914, 6.909, -16.498], [-1.137, 0.7, -16.476], [-0.268, 4.268, -16.463], [-3.857, 3.393, -16.492], [-5.004, 7.478, -15.67], [1.227, 5.833, -15.658], [-2.378, 4.88, -15.635], [-5.946, 4.012, -15.638], [0.375, 2.202, -15.561], [0.097, 4.154, -14.012], [-0.296, 0.329, -14.008], [-6.78, 4.44, -12.951], [-2.255, 4.464, -12.857], [2.147, 4.469, -12.438], [-2.232, 6.733, -11.165], [-6.635, 6.517, -11.008], [-2.29, 2.364, -10.918], [-4.409, 6.676, -9.313], [0.021, 2.222, -9.307], [-0.084, 6.732, -9.286], [-4.469, 4.477, -7.82], [-0.01, -0.013, -7.847], [0.007, 4.467, -7.846], [-6.702, 4.468, -6.376], [2.234, 4.468, -6.376], [-2.234, 4.468, -6.376], [-2.234, 6.702, -4.653], [-6.702, 6.702, -4.653], [-2.234, 2.234, -4.653], [-4.468, 2.234, -2.929], [-4.468, 6.702, -2.929], [0.0, 2.234, -2.929], [-4.468, 4.468, -1.464], [0.0, 0.0, -1.464], [0.0, 4.468, -1.464], [-6.702, 4.468, 0.0], [2.234, 4.468, 0.0], [-2.234, 4.468, 0.0], [-2.234, 6.702, 1.724], [-6.702, 6.702, 1.724], [-2.234, 2.234, 1.724], [-4.468, 2.234, 3.447], [-4.468, 6.702, 3.447], [0.0, 2.234, 3.447], [-4.468, 4.468, 4.912], [0.0, 0.0, 4.912], [0.0, 4.468, 4.912], [-6.702, 4.468, 6.376], [2.234, 4.468, 6.376], [-2.234, 4.468, 6.376], [-2.246, 6.701, 8.095], [-6.69, 6.699, 8.097], [-2.219, 2.236, 8.105], [-4.48, 2.296, 9.798], [0.021, 2.148, 9.814], [-4.467, 6.639, 9.84], [-0.001, 4.468, 11.118], [-4.44, 8.83, 11.324], [-4.568, 4.459, 11.4], [2.174, 4.477, 12.633], [-2.166, 4.511, 12.635], [-6.766, 4.46, 12.908], [-1.989, 2.197, 14.368], [1.551, 2.393, 14.394], [-1.457, 4.963, 14.922], [-2.148, 7.552, 15.444], [0.48, 5.057, 16.188], [-0.214, 1.384, 16.252], [-3.044, 4.2, 16.293], [-5.524, 6.738, 16.314], [-2.344, 2.049, 17.052], [1.256, 2.99, 17.097], [-5.079, 4.653, 17.175], [-4.1, 8.292, 17.181], [-1.5, 5.639, 17.23], [2.765, 4.459, 17.852], [-0.82, 3.544, 17.857], [-7.097, 5.375, 17.896], [-4.389, 2.622, 17.911], [-3.564, 6.219, 17.937], [-2.35, 2.026, 19.36], [1.237, 2.938, 19.379], [-5.029, 4.694, 19.427], [-4.101, 8.289, 19.425], [-1.463, 5.632, 19.443], [-4.386, 2.634, 20.301], [-0.846, 3.528, 20.219], [-7.082, 5.352, 20.273], [-3.529, 6.215, 20.304], [2.744, 4.44, 20.233], [-0.216, 1.479, 21.062], [-5.581, 6.85, 21.086], [-2.898, 4.156, 21.093], [0.674, 5.03, 21.065], [-6.476, 3.272, 21.078], [-4.39, 2.648, 22.608], [-0.836, 3.541, 22.557], [-7.076, 5.348, 22.586], [-3.499, 6.232, 22.604], [2.748, 4.443, 22.567], [-1.991, 7.75, 23.425], [-2.889, 4.171, 23.426], [-0.213, 1.484, 23.373], [-5.559, 6.852, 23.401], [0.677, 5.027, 23.392]]}}, {"contact_face": "(100)", "contact_strains_percent": [4.9, 4.9], "area_angstrom2": 79.8, "formula": "Cd16Ni31Si50Te32Zn14", "electron_barrier_eV": 0.72, "hole_barrier_eV": 0.76, "interface_energy_J_per_m2": 0.84, "rough_electron_barriers_at_the_semiconductors_upper_and_lower_faces_from_the_field_in_its_middle_eV": [0.57, 0.86], "depth_of_the_deepest_atom_whose_bonding_differs_from_the_bulks_angstrom": 3.5, "k_mesh": [4, 4, 1], "largest_force_eV_per_angstrom": 0.089, "relaxation_settled": true, "thickest_mixed_layer_angstrom": 0.0, "contact_atoms": 81, "contact_atoms_over_3.6_angstrom_from_the_semiconductors": 58, "structure_from_the_learned_potential": {"lattice_angstrom": [[8.936, 0.0, 0.0], [0.0, 8.936, 0.0], [-2.085, 0.039, 38.919]], "species": ["Ni", "Ni", "Ni", "Ni", "Ni", "Si", "Si", "Si", "Si", "Si", "Si", "Si", "Si", "Si", "Si", "Ni", "Ni", "Ni", "Ni", "Ni", "Te", "Te", "Te", "Te", "Cd", "Cd", "Cd", "Cd", "Te", "Te", "Te", "Te", "Zn", "Zn", "Zn", "Zn", "Te", "Te", "Te", "Te", "Cd", "Cd", "Cd", "Cd", "Te", "Te", "Te", "Te", "Zn", "Zn", "Zn", "Zn", "Te", "Te", "Te", "Te", "Cd", "Cd", "Cd", "Cd", "Te", "Te", "Te", "Te", "Zn", "Zn", "Zn", "Zn", "Te", "Te", "Te", "Te", "Cd", "Cd", "Cd", "Cd", "Te", "Te", "Te", "Te", "Zn", "Zn", "Ni", "Ni", "Ni", "Ni", "Ni", "Ni", "Si", "Si", "Si", "Si", "Si", "Si", "Si", "Si", "Si", "Si", "Ni", "Ni", "Ni", "Ni", "Ni", "Si", "Si", "Si", "Si", "Si", "Si", "Si", "Si", "Si", "Si", "Ni", "Ni", "Ni", "Ni", "Ni", "Si", "Si", "Si", "Si", "Si", "Si", "Si", "Si", "Si", "Si", "Ni", "Ni", "Ni", "Ni", "Ni", "Si", "Si", "Si", "Si", "Si", "Si", "Si", "Si", "Si", "Si"], "cartesian_positions_angstrom": [[4.782, 6.687, -16.85], [6.566, 3.1, -16.812], [8.353, 8.472, -16.787], [1.239, 4.871, -16.788], [3.017, 1.322, -16.8], [5.629, 4.881, -15.522], [3.934, 8.492, -15.48], [8.373, 3.972, -15.452], [2.119, 3.084, -15.456], [7.458, 1.326, -15.453], [1.22, 0.413, -15.435], [3.017, 5.812, -15.444], [6.571, 7.528, -15.433], [4.794, 2.214, -15.392], [0.324, 6.674, -15.363], [7.431, 5.706, -14.385], [2.166, 7.602, -14.365], [0.323, 2.198, -14.319], [5.688, 0.394, -14.309], [3.881, 4.03, -14.291], [7.74, 0.701, -12.747], [1.841, 3.656, -12.73], [3.8, 8.429, -12.604], [5.917, 4.749, -12.591], [0.512, 6.491, -12.517], [2.576, 1.583, -11.005], [6.797, 2.586, -10.914], [6.321, 6.537, -10.408], [0.014, 6.685, -9.583], [0.204, 2.203, -9.334], [4.602, 2.249, -9.185], [3.927, 6.741, -9.205], [-0.006, -0.015, -7.885], [0.043, 4.47, -7.9], [4.485, -0.051, -7.8], [4.449, 4.564, -7.804], [6.702, 8.936, -6.376], [6.702, 4.468, -6.376], [2.234, 0.0, -6.376], [2.234, 4.468, -6.376], [6.702, 6.702, -4.653], [6.702, 2.234, -4.653], [2.234, 6.702, -4.653], [2.234, 2.234, -4.653], [8.936, 6.702, -2.929], [0.0, 2.234, -2.929], [4.468, 6.702, -2.929], [4.468, 2.234, -2.929], [0.0, 0.0, -1.464], [0.0, 4.468, -1.464], [4.468, 0.0, -1.464], [4.468, 4.468, -1.464], [6.702, 8.936, 0.0], [6.702, 4.468, 0.0], [2.234, 0.0, 0.0], [2.234, 4.468, 0.0], [6.702, 6.702, 1.724], [6.702, 2.234, 1.724], [2.234, 6.702, 1.724], [2.234, 2.234, 1.724], [8.936, 6.702, 3.447], [0.0, 2.234, 3.447], [4.468, 6.702, 3.447], [4.468, 2.234, 3.447], [0.0, 0.0, 4.912], [0.0, 4.468, 4.912], [4.468, 0.0, 4.912], [4.468, 4.468, 4.912], [6.702, 8.936, 6.376], [6.702, 4.468, 6.376], [2.234, 0.0, 6.376], [2.234, 4.468, 6.376], [6.628, 6.665, 8.121], [6.786, 2.215, 8.095], [2.164, 6.68, 8.169], [2.216, 2.199, 8.082], [4.464, 3.137, 9.503], [0.088, 2.484, 9.897], [8.818, 6.592, 9.898], [4.472, 7.268, 10.048], [5.474, 1.057, 10.581], [8.12, 0.09, 10.666], [8.152, 5.044, 12.006], [4.539, 3.138, 12.075], [2.82, 6.717, 12.108], [5.305, 5.877, 12.136], [6.205, 8.418, 12.125], [0.84, 1.396, 12.151], [1.818, 8.517, 13.105], [6.382, 4.007, 13.097], [2.704, 2.255, 13.131], [1.01, 5.826, 13.16], [3.505, 4.826, 13.17], [5.346, 1.33, 13.18], [8.017, 0.386, 13.187], [0.032, 3.237, 13.196], [7.221, 6.711, 13.216], [4.44, 7.69, 13.34], [7.178, 2.208, 14.507], [0.052, 7.573, 14.535], [3.569, 0.494, 14.598], [1.791, 4.045, 14.589], [5.398, 5.798, 14.599], [2.686, 2.268, 15.762], [8.075, 0.43, 15.754], [4.491, 7.599, 15.803], [0.923, 5.822, 15.771], [6.292, 4.007, 15.734], [7.184, 6.698, 15.77], [3.604, 4.922, 15.761], [0.002, 3.129, 15.756], [5.392, 1.36, 15.761], [1.802, 8.496, 15.75], [8.063, 4.911, 17.059], [4.501, 3.135, 17.059], [0.902, 1.343, 17.052], [6.291, 8.499, 17.054], [2.705, 6.714, 17.071], [0.022, 3.129, 18.324], [5.393, 1.352, 18.325], [1.804, 8.502, 18.324], [7.177, 6.705, 18.336], [3.609, 4.921, 18.32], [4.501, 7.606, 18.342], [0.911, 5.822, 18.331], [6.28, 4.029, 18.331], [2.702, 2.242, 18.318], [8.063, 0.46, 18.337], [5.396, 5.818, 19.611], [1.813, 4.025, 19.585], [7.174, 2.243, 19.609], [3.602, 0.461, 19.589], [0.013, 7.607, 19.608], [6.288, 4.03, 20.91], [2.707, 2.245, 20.905], [8.067, 0.459, 20.919], [4.503, 7.613, 20.906], [0.913, 5.814, 20.895], [1.812, 8.518, 20.864], [7.174, 6.712, 20.921], [3.59, 4.924, 20.859], [0.031, 3.14, 20.874], [5.381, 1.351, 20.879]]}, "structure_relaxed_in_r2scan": {"lattice_angstrom": [[8.936, 0.0, 0.0], [0.0, 8.936, 0.0], [-2.089, 0.023, 38.877]], "species": ["Ni", "Ni", "Ni", "Ni", "Ni", "Si", "Si", "Si", "Si", "Si", "Si", "Si", "Si", "Si", "Si", "Ni", "Ni", "Ni", "Ni", "Ni", "Te", "Te", "Te", "Te", "Cd", "Cd", "Cd", "Cd", "Te", "Te", "Te", "Te", "Zn", "Zn", "Zn", "Zn", "Te", "Te", "Te", "Te", "Cd", "Cd", "Cd", "Cd", "Te", "Te", "Te", "Te", "Zn", "Zn", "Zn", "Zn", "Te", "Te", "Te", "Te", "Cd", "Cd", "Cd", "Cd", "Te", "Te", "Te", "Te", "Zn", "Zn", "Zn", "Zn", "Te", "Te", "Te", "Te", "Cd", "Cd", "Cd", "Cd", "Te", "Te", "Te", "Te", "Zn", "Zn", "Ni", "Ni", "Ni", "Ni", "Ni", "Ni", "Si", "Si", "Si", "Si", "Si", "Si", "Si", "Si", "Si", "Si", "Ni", "Ni", "Ni", "Ni", "Ni", "Si", "Si", "Si", "Si", "Si", "Si", "Si", "Si", "Si", "Si", "Ni", "Ni", "Ni", "Ni", "Ni", "Si", "Si", "Si", "Si", "Si", "Si", "Si", "Si", "Si", "Si", "Ni", "Ni", "Ni", "Ni", "Ni", "Si", "Si", "Si", "Si", "Si", "Si", "Si", "Si", "Si", "Si"], "cartesian_positions_angstrom": [[4.775, 6.697, -16.822], [6.562, 3.11, -16.782], [8.34, 8.486, -16.779], [1.239, 4.868, -16.778], [3.008, 1.335, -16.79], [5.62, 4.896, -15.524], [3.927, 8.506, -15.495], [8.386, 3.967, -15.466], [2.113, 3.087, -15.46], [7.453, 1.335, -15.462], [1.206, 0.43, -15.463], [3.004, 5.8, -15.465], [6.579, 7.539, -15.457], [4.786, 2.207, -15.411], [0.315, 6.678, -15.422], [7.447, 5.716, -14.39], [2.139, 7.598, -14.388], [0.32, 2.195, -14.315], [5.683, 0.393, -14.307], [3.889, 4.028, -14.29], [7.724, 0.716, -12.749], [1.854, 3.625, -12.737], [3.773, 8.408, -12.632], [5.902, 4.761, -12.614], [0.523, 6.451, -12.546], [2.569, 1.55, -11.012], [6.788, 2.591, -10.918], [6.375, 6.614, -10.47], [0.051, 6.693, -9.568], [0.196, 2.215, -9.325], [4.593, 2.242, -9.191], [3.985, 6.733, -9.23], [-0.012, 0.004, -7.886], [0.036, 4.475, -7.9], [4.485, -0.059, -7.803], [4.452, 4.561, -7.812], [6.702, 8.936, -6.376], [6.702, 4.468, -6.376], [2.234, 0.0, -6.376], [2.234, 4.468, -6.376], [6.702, 6.702, -4.653], [6.702, 2.234, -4.653], [2.234, 6.702, -4.653], [2.234, 2.234, -4.653], [8.936, 6.702, -2.929], [0.0, 2.234, -2.929], [4.468, 6.702, -2.929], [4.468, 2.234, -2.929], [0.0, 0.0, -1.464], [0.0, 4.468, -1.464], [4.468, 0.0, -1.464], [4.468, 4.468, -1.464], [6.702, 8.936, 0.0], [6.702, 4.468, 0.0], [2.234, 0.0, 0.0], [2.234, 4.468, 0.0], [6.702, 6.702, 1.724], [6.702, 2.234, 1.724], [2.234, 6.702, 1.724], [2.234, 2.234, 1.724], [8.936, 6.702, 3.447], [0.0, 2.234, 3.447], [4.468, 6.702, 3.447], [4.468, 2.234, 3.447], [0.0, 0.0, 4.912], [0.0, 4.468, 4.912], [4.468, 0.0, 4.912], [4.468, 4.468, 4.912], [6.702, 8.936, 6.376], [6.702, 4.468, 6.376], [2.234, 0.0, 6.376], [2.234, 4.468, 6.376], [6.656, 6.668, 8.112], [6.766, 2.22, 8.102], [2.159, 6.688, 8.168], [2.218, 2.192, 8.09], [4.457, 3.132, 9.503], [0.072, 2.435, 9.884], [8.84, 6.565, 9.916], [4.559, 7.26, 10.042], [5.194, 0.989, 10.656], [8.203, 0.041, 10.719], [8.105, 5.069, 12.051], [4.526, 3.126, 12.095], [2.839, 6.733, 12.161], [5.319, 5.883, 12.137], [6.218, 8.433, 12.16], [0.85, 1.416, 12.164], [1.814, 8.535, 13.148], [6.36, 4.002, 13.125], [2.697, 2.259, 13.186], [1.009, 5.818, 13.198], [3.51, 4.825, 13.189], [5.357, 1.326, 13.214], [8.029, 0.38, 13.207], [0.047, 3.261, 13.222], [7.207, 6.735, 13.268], [4.457, 7.707, 13.366], [7.194, 2.214, 14.484], [0.052, 7.576, 14.542], [3.586, 0.506, 14.616], [1.802, 4.042, 14.607], [5.378, 5.809, 14.594], [2.688, 2.266, 15.79], [8.078, 0.434, 15.773], [4.48, 7.613, 15.828], [0.923, 5.819, 15.795], [6.291, 4.008, 15.741], [7.181, 6.695, 15.793], [3.593, 4.924, 15.787], [0.007, 3.13, 15.776], [5.407, 1.365, 15.784], [1.808, 8.504, 15.772], [8.058, 4.908, 17.054], [4.51, 3.141, 17.053], [0.904, 1.344, 17.053], [6.296, 8.503, 17.058], [2.698, 6.721, 17.078], [0.014, 3.128, 18.316], [5.383, 1.348, 18.317], [1.791, 8.5, 18.322], [7.167, 6.698, 18.326], [3.604, 4.919, 18.316], [4.504, 7.608, 18.335], [0.904, 5.818, 18.325], [6.281, 4.032, 18.325], [2.707, 2.244, 18.312], [8.068, 0.457, 18.331], [5.391, 5.815, 19.599], [1.805, 4.021, 19.569], [7.162, 2.242, 19.589], [3.595, 0.463, 19.577], [0.0, 7.6, 19.598], [6.28, 4.024, 20.879], [2.7, 2.243, 20.874], [8.05, 0.457, 20.879], [4.487, 7.608, 20.868], [0.903, 5.808, 20.86], [1.81, 8.509, 20.836], [7.169, 6.701, 20.888], [3.582, 4.921, 20.834], [0.028, 3.124, 20.838], [5.373, 1.355, 20.847]]}}], "notes_on_the_results": {"notes": ["the search could add or remove atoms at the chemical potentials given, as if from a reservoir, and the interface energy includes what that gained; had the two crystals been their only source, with pure elements left over or the alloy's proportions shifted, the same cells would give 1.29 J/m², or less if those elements reacted in turn", "along (001) this ordered alloy is a stack of pure planes, and the search tried only three of each face's four endings, so which parent compound's layer meets the contact, and a surplus of up to a plane, may come from that limit or from only a slight preference"]}, "run_times": ["structure search with the learned potential PET-MAD, 2 runs (116 to 143 atoms): 725 to 849 s each on 16 vCPUs (AMD EPYC).", "r²SCAN relaxation in our DFT code, 2 runs (116 to 143 atoms): 172 to 173 s each on 16 vCPUs (AMD EPYC, Intel Xeon).", "r²SCAN single point in our DFT code (116 atoms): 892 s on 16 vCPUs (AMD EPYC).", "r²SCAN single point in our DFT code (143 atoms): 718 s on 16 vCPUs (AMD EPYC)."]}